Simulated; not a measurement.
{"formula": "Tl2Cu(SO4)2·6H2O", "space_group": "P2_1/c", "property": "band gap and magnetic moments under pressure", "method": {"name": "r²SCAN, from cells of slightly less and more volume with the shape and atoms relaxed, at 0 K", "program": "dft", "known_error": "In our tests of r²SCAN on nine mostly stiff crystals without moments, the gap's dE/d ln V was on average 1.0 eV from the measured one and its dE/dP 7 meV per GPa, though a soft crystal's error per GPa can be many times that, and those tests say nothing of a magnet's slopes."}, "notes": ["The slopes leave out spin–orbit coupling, which can change them.", "The remaining notes are on the crystal's structure and ground state.", "r²SCAN can choose the wrong magnetic order, or give one to a crystal that really has none."], "caution": "The crystal's structure or ground state is in some doubt; see the notes after the results.", "structure": {"cell": {"a": 6.195, "b": 12.273, "c": 9.219, "beta": 105.22}, "sites": [["Tl", "4e", 0.3468, 0.1473, 0.6224], ["Cu", "2a", 0, 0, 0], ["H", "4e", 0.001, 0.6935, 0.672], ["H", "4e", 0.0749, 0.6026, 0.793], ["H", "4e", 0.0839, 0.122, 0.2324], ["H", "4e", 0.3102, 0.6411, 0.5334], ["H", "4e", 0.3151, 0.09, 0.1975], ["H", "4e", 0.3277, 0.5599, 0.4046], ["S", "4e", 0.2711, 0.6356, 0.1098], ["O", "4e", 0.0323, 0.1189, 0.8035], ["O", "4e", 0.0513, 0.6666, 0.1346], ["O", "4e", 0.1574, 0.1095, 0.1514], ["O", "4e", 0.2389, 0.569, 0.9724], ["O", "4e", 0.2882, 0.5642, 0.5014], ["O", "4e", 0.3993, 0.5693, 0.2401], ["O", "4e", 0.4015, 0.735, 0.0988]], "relaxed_in": "r²SCAN", "starting_structure": "a measured one from the Crystallography Open Database"}, "values": {"gap_slope_with_pressure_meV_per_GPa": -73.8, "gap_slope_with_log_volume_eV": 2.01, "least_direct_gap_slope_with_log_volume_eV": 1.96, "log_moment_slope_with_log_volume": null, "hydrostatic_bulk_modulus_GPa": 27.2}, "ground_state": {"method": "r²SCAN", "program": "dft", "energy_above_hull_meV_per_atom": 0, "band_gap_eV": 1.55, "band_gap_with_spin_orbit_eV": 1.55, "magnetic_order": "ferromagnetic", "kind_of_order_is_decided_in_this_method": false}, "notes_on_the_results": {"notes": ["With 2% less and more volume (steps of 0.02 in ln V), and the shape and atoms relaxed, in the same magnetic order, the pressure changes by +0.58 and −0.51 GPa, which is a bulk modulus of 27.2 GPa. Each 1% of volume changes a by 0.30%, b by 0.34% and c by 0.30%, and the angles too.", "The r²SCAN gap changes by −39 meV when squeezed and by +42 meV when stretched, so dE/d ln V is 2.01 eV and dE/dP is −73.8 meV per GPa.", "The least direct gap changes by −38 meV when squeezed and by +41 meV when stretched, so its dE/d ln V is 1.96 eV and its dE/dP is −72.0 meV per GPa.", "The moments are too weak for a slope, at 0.035 μB per atom. From the squeezed cell to the stretched one, the integral of the spin density's size is 0.035, 0.035 and 0.036 μB per atom.", "The remaining notes are on the crystal's structure and ground state.", "The magnetic order is undecided, since the lowest states are too close to rank with confidence.", "Without a U, the gap in r²SCAN of a compound with moments on an open d shell can be several times too narrow."]}, "run_times": {"this_property": ["r²SCAN relaxation in a fixed cell, 9 runs (62 atoms, 60 k-points, spin-polarised): from 38 s (2 steps) to 2.9 min (5 steps) on 16 vCPUs, summing to 17 min.", "r²SCAN single point with band energies, 3 runs (62 atoms, 60 k-points, bands at 35 k-points, spin-polarised): 37 to 65 s each on 16 vCPUs (AMD EPYC), summing to 2.4 min.", "Together these used 5.1 vCPU-hours."]}}